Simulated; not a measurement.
{"formula": "Rb2Ra2O3", "space_group": "C2/m", "property": "relaxed structure and formation energy", "method": {"name": "r²SCAN+rVV10", "program": "dft", "known_error": "On compounds with a large volume per atom in our tests, it missed measured formation enthalpies by 0.06 eV per atom and volumes by 1.7% on average."}, "notes": ["A learned potential took the relaxation's first steps, and DFT finished it. No distortion of lower symmetry was looked for, except any that an order of spins or orbitals brings, so the crystal may be unstable against one.", "The values with spin–orbit coupling rest on a further run, with no atom moved. All the others leave it out.", "The hull is built from a list of measured and predicted phases of these elements, in the same method. Most of those were relaxed by a learned potential and then loosely by DFT, which in a few left the potential's cell as it was.", "A label such as O1 counts that element's sites, in the structure's order.", "The formation energy is relative to bcc Rb, bcc Ra and O₂ molecules.", "Our list of phases has no other structure of this formula, so none was compared.", "Nearly all the compounds of Ra from which the hull is built are copies of like elements' compounds, so a missing competing phase is likelier than usual.", "Radium has no stable isotope, so this crystal is radioactive."], "caution": "Some of these results are doubtful; see the notes after them.", "structure": {"cell": {"a": 13.495, "b": 4.025, "c": 6.976, "beta": 102.81}, "sites": [["Rb", "4i", 0.1483, 0, 0.3657], ["Ra", "4i", 0.3758, 0, 0.1053], ["O", "2a", 0, 0, 0], ["O", "4i", 0.2432, 0, 0.7813]], "relaxed_in": "r²SCAN+rVV10", "before_relaxation": {"source": "a guess, made by putting other elements into another crystal's structure, with its cell estimated from like compounds, by learned potentials and a fit to DFT's volumes", "space_group": "C2/m", "cell": {"a": 13.715, "b": 4.016, "c": 7.19, "beta": 100.96}, "sites": [["Rb", "4i", 0.1512, 0, 0.3681], ["Ra", "4i", 0.3744, 0, 0.0914], ["O", "2a", 0, 0, 0], ["O", "4i", 0.2402, 0, 0.7906]]}}, "values": {"formation_energy_eV_per_atom": -1.936, "energy_above_hull_meV_per_atom": 34, "cohesive_energy_eV_per_atom": 3.87, "band_gap_eV": 0.79, "gap_is_direct": false, "least_direct_gap_eV": 1.35, "density_g_per_cm3": 6.03, "volume_Å3_per_atom": 26.39, "magnetic_order": "none", "formation_energy_with_spin_orbit_eV_per_atom": -1.944, "band_gap_with_spin_orbit_eV": 0.7, "least_direct_gap_with_spin_orbit_eV": 1.33, "dimensions_of_bonding": 3, "is_polar": false, "nearest_neighbours_Å": {"Ra–O": 2.55, "Rb–O": 2.81}, "neighbours": {"Rb": "4 O (2 at 2.81, 1 at 2.87 and 1 at 2.90 Å) [RbO₄, with angles of 90, 91, 102 and 163°]", "Ra": "5 O (1 at 2.55, 2 at 2.80 and 2 at 2.82 Å) [RaO₅ square pyramid]", "O1": "4 Ra at 2.82 Å and 2 Rb at 2.87 Å", "O2": "3 Ra (1 at 2.55 and 2 at 2.80 Å) and 3 Rb (2 at 2.81 and 1 at 2.90 Å)"}, "shortest_distances_of_other_pairs_Å": {"Rb–Rb": 3.58, "Rb–Ra": 3.8, "Ra–Ra": 3.94}, "lowest_mixture_of_other_formulas": [{"formula": "RaO", "space_group": "P6_3/mmc", "share_of_atoms": 0.571, "formation_energy_eV_per_atom": -2.607, "structure_is_by_analogy": true}, {"formula": "Rb2O", "space_group": "Fm-3m", "share_of_atoms": 0.429, "formation_energy_eV_per_atom": -1.123, "structure_is_from": "the Materials Project"}], "energy_above_that_mixture_meV_per_atom": 34}, "notes_on_the_results": {"notes": ["Through its 5 O, Ra shares edges with 5 Ra, and corners with 2 Ra (Ra–O–Ra 180°). That count leaves out Rb.", "The relaxed crystal is itself among the listed phases, one built by analogy with a form of Rb₂Ba₂O₃.", "No moments survive from a start with parallel spins.", "The band gap is indirect, from the zone-boundary point k = (0.5, 0.5, −0.5) to Γ. The least direct gap lies at Γ. Here k is in the reciprocal axes of the conventional cell.", "At its size, the gap in r²SCAN+rVV10 is typically 20 to 40% too narrow, by our tests, and can be under half the real one."]}, "run_times": {"relaxation_and_ground_state": ["The learned potential PET-MAD, first guess at the structure, which DFT may not use (7 atoms): 13 s on 4 vCPUs (AMD EPYC).", "r²SCAN+rVV10 single point, 3 runs (7 atoms): from 10 s (72 k-points) to 37 s (60 k-points, spin-polarised) on 4 vCPUs, summing to 66 s.", "r²SCAN+rVV10 relaxation (7 atoms, 96 k-points, 8 steps): 57 s on 16 vCPUs (AMD EPYC).", "r²SCAN+rVV10 single point with band energies (7 atoms, 128 k-points, bands at 181 k-points): 7 s on 16 vCPUs (AMD EPYC).", "r²SCAN+rVV10 single point with band energies (7 atoms, 128 k-points, bands at 35 k-points): 13 s on 4 vCPUs (AMD EPYC).", "r²SCAN+rVV10+SOC single point with band energies (7 atoms, 72 k-points, bands at 11 k-points): 14 s on 16 vCPUs (AMD EPYC).", "Together these used 27 vCPU-minutes."]}}